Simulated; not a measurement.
{"material": "amorphous Ge₄₆As₁₈Se₃₆", "family": "selector and phase-change alloys", "design": {"base": "Ge", "second": "Se", "second_percent": 36, "third": "As", "third_percent": 18, "fourth": null, "fourth_percent": 0}, "nominal_atomic_percent": {"As": 18.0, "Ge": 46.0, "Se": 36.0}, "method": "One cell of this glass, which learned potentials quenched from the melt and DFT then relaxed. One cell's values scatter about the glass's. The melts were cooled under a load, which was chosen to bring six trial glasses near their measured densities. So fast a quench leaves more disorder than a real glass has, and the composition may really crystallise or unmix. The cells were relaxed in r²SCAN+rVV10 at one k-point, without spin, first by VASP and then more tightly by our DFT code, which moved this cell's atoms by up to 0.28 Å. The density, the neighbours, the spectrum and HSE06's levels are our DFT code's, of the cells as it left them. The moduli, the formation energy and any dielectric constant are VASP's, of the cells as VASP had left them. A cell counts as relaxed if no force is over 0.15 eV/Å. A learned potential proposes how the ions follow a strain or a field, and directions in which it slides are pinned. That can leave one cell's modulus a fifth too high. The moduli are Voigt's averages, an upper bound. Neighbours are counted within 0.4 Å of the sum of their covalent radii but not across four-membered rings, and their means are over the atoms. The mean bond length averages each kind of bond's median. The formation energy is from the elements' crystals and molecules, whose runs had their own cutoff and k-meshes, with no correction. The electrons' responses are plain r²SCAN's. The spectrum is our DFT code's, of independent electrons on a 2×2×2 mesh, with the empty bands raised by HSE06's shift. Tauc's line is fitted where α is 100,000 to 400,000 per cm. The index is at 1550 nm, from that spectrum alone. The index leaves out the defects' absorption, below the Tauc gap or under 0.25 eV in r²SCAN. From that cut up to the foot of the range of Tauc's fit, or to 0.2 eV above the cut if that is higher, ε₂ is capped by a curve of Tauc's form, (1 − cut/E)², which is scaled to meet the spectrum there, so that ε₂ falls to zero with no step. That shape is a choice. The cut, and the share of ε₂ that the cap keeps, are the whole glass's. A nearly gapless cell's index can be a fifth from the others'. In plain r²SCAN this cell's gap is 0.37 eV at Γ, but 0.20 eV on the spectrum's mesh, so a gap at Γ overstates its band gap.", "check_against_measurements": {"summary": "Against measurements on chalcogenide films and glasses, this method's mean error, and its root-mean-square error in a change, were: density 3% low and 4% (32 cases, and 1 with no value); Young's modulus 14% low and 20% (32 cases); index 7% high and 11% (18 cases); dielectric constant κ 4% high and 24% (8 cases, and 2 with no value); Tauc gap 22% low and 29% (27 cases). Over amorphous materials of all sorts, they were 1% high and 2% for 50 bond lengths, and 1% high and 13% for 53 coordination numbers. Between like materials the Tauc gap did no better than predicting no change. There were too few cases to judge dielectric constant κ. No formation energy or thermal conductivity was compared. The check didn't have the cap on the spectrum, or our DFT code's relaxation, spectra and levels, so the errors with those are untested.", "properties": {"density": {"bar": "met", "least_change_taken_as_resolved": "10%"}, "Young's modulus": {"bar": "missed, with an error in a change of 20%, against a bar of 13% and 44% for predicting no change", "least_change_taken_as_resolved": "22%"}, "refractive index": {"bar": "missed, with an error in a change of 11%, against a bar of 3.5% and 22% for predicting no change", "least_change_taken_as_resolved": "13%"}, "mean bond length": {"bar": "missed, with an error in a change of 2.7% among films, against a bar of 2% and 22% for predicting no change", "least_change_taken_as_resolved": "4%"}, "mean coordination number": {"bar": "missed, with an error in a change of 13% (15% among films), against a bar of 10% and 69% for predicting no change", "least_change_taken_as_resolved": "17%"}}, "failed": {"Tauc gap, between like materials": "an error in a change of 29%, against a bar of 9% and 24% for predicting no change"}}, "atoms_in_the_cell": {"As": 18, "Ge": 46, "Se": 36}, "density_g_per_cm3": 4.706, "youngs_modulus_gpa": null, "mean_coordination": 3.16, "mean_bond_length_angstrom": 2.453, "formation_energy_ev_per_atom": -0.045, "refractive_index": 3.673, "tauc_gap_ev": 0.772, "bulk_modulus_gpa": null, "shear_modulus_gpa": null, "hse06_gap_between_levels_at_gamma_ev": 0.502, "failures": ["It gave no response to a field. As VASP had left it, its ε∞ was very uneven or far too large, as a level in the gap can make it, and is left out."], "structure_from_the_learned_potential": {"cubic_cell_side_angstrom": 13.912, "positions_angstrom": {"As": [[12.244, 8.017, 0.351], [1.759, 13.858, 6.892], [8.827, 3.042, 11.046], [5.059, 7.01, 12.595], [0.738, 1.394, 1.179], [7.818, 3.232, 5.514], [1.827, 7.994, 12.148], [2.003, 6.813, 0.425], [11.463, 12.803, 0.758], [0.482, 0.36, 3.415], [8.387, 10.552, 7.513], [13.633, 6.139, 1.019], [2.548, 10.325, 12.536], [10.03, 10.576, 3.727], [6.326, 10.984, 11.146], [5.546, 8.755, 0.459], [1.879, 8.539, 2.183], [4.678, 12.696, 11.775]], "Ge": [[6.449, 0.248, 10.826], [6.696, 3.993, 3.428], [12.828, 4.578, 13.202], [4.99, 0.554, 4.874], [3.379, 9.961, 0.866], [5.84, 2.142, 6.571], [13.3, 8.656, 5.161], [5.354, 13.002, 0.294], [8.519, 1.662, 1.72], [3.286, 12.532, 5.284], [12.509, 2.656, 0.926], [10.521, 6.652, 10.865], [13.331, 8.45, 12.107], [4.072, 3.718, 7.396], [7.156, 10.327, 13.342], [9.35, 8.85, 10.862], [5.354, 4.05, 9.64], [4.752, 9.435, 7.135], [5.271, 8.805, 10.825], [11.832, 0.733, 10.033], [12.864, 1.928, 4.55], [6.861, 0.767, 8.39], [12.325, 12.928, 3.073], [2.843, 6.758, 6.265], [12.539, 10.497, 3.54], [13.626, 5.515, 6.052], [7.017, 9.187, 5.968], [10.569, 1.137, 0.374], [6.416, 2.589, 11.406], [13.658, 13.493, 13.728], [7.266, 5.777, 9.968], [13.666, 9.674, 1.461], [7.23, 12.637, 6.986], [8.699, 1.255, 4.214], [0.471, 11.184, 13.548], [9.707, 8.158, 4.031], [6.119, 1.351, 0.931], [0.079, 3.958, 10.994], [10.413, 10.853, 6.13], [1.807, 12.894, 10.051], [10.972, 0.316, 4.759], [6.516, 7.807, 2.542], [10.057, 1.06, 11.846], [0.038, 0.325, 11.364], [1.967, 4.321, 9.228], [2.293, 3.081, 5.407]], "Se": [[7.404, 12.011, 1.007], [11.948, 9.33, 7.064], [8.761, 2.195, 8.757], [8.307, 7.214, 5.765], [9.489, 5.594, 9.017], [3.623, 12.179, 1.743], [10.964, 13.105, 6.831], [4.845, 11.92, 7.283], [12.163, 3.677, 3.096], [10.526, 5.315, 12.877], [5.218, 3.009, 13.425], [12.17, 3.129, 9.712], [8.371, 4.034, 1.758], [4.918, 2.168, 2.935], [2.913, 9.044, 5.654], [9.192, 9.244, 13.199], [0.776, 12.012, 8.03], [7.217, 8.171, 9.491], [5.219, 5.867, 3.052], [1.211, 6.445, 8.0], [1.823, 5.436, 4.518], [6.19, 9.785, 3.803], [12.955, 10.752, 11.666], [12.724, 7.114, 10.212], [11.777, 7.103, 3.907], [8.74, 7.364, 1.995], [3.628, 5.16, 10.824], [7.245, 6.005, 12.402], [8.515, 13.161, 11.49], [0.068, 2.932, 6.55], [4.962, 5.909, 6.798], [1.404, 2.184, 11.96], [2.913, 0.822, 8.805], [3.589, 8.877, 9.186], [7.158, 13.24, 4.527], [10.303, 10.571, 9.778]]}}, "structure_relaxed_by_dft": {"cubic_cell_side_angstrom": 13.852, "positions_angstrom": {"As": [[12.234, 7.939, 0.363], [1.558, 13.619, 6.768], [8.592, 3.127, 11.075], [5.101, 6.98, 12.564], [0.736, 1.394, 1.177], [7.639, 3.231, 5.555], [1.927, 8.001, 12.161], [2.074, 6.83, 0.5], [11.358, 12.789, 0.679], [0.431, 0.324, 3.347], [8.462, 10.461, 7.636], [13.65, 6.116, 1.057], [2.558, 10.348, 12.537], [9.936, 10.498, 3.742], [6.338, 10.91, 11.106], [5.563, 8.718, 0.444], [1.911, 8.557, 2.238], [4.662, 12.601, 11.727]], "Ge": [[6.404, 0.276, 10.837], [6.564, 3.939, 3.439], [12.841, 4.574, 13.118], [4.93, 0.505, 4.947], [3.437, 9.95, 0.904], [5.684, 2.126, 6.625], [13.232, 8.597, 5.104], [5.362, 12.962, 0.298], [8.491, 1.621, 1.8], [3.322, 12.375, 5.381], [12.465, 2.686, 0.922], [10.612, 6.617, 10.759], [13.356, 8.402, 12.073], [3.853, 3.724, 7.242], [7.22, 10.294, 13.294], [9.329, 8.761, 10.753], [5.369, 4.104, 9.52], [4.773, 9.367, 7.164], [5.343, 8.704, 10.761], [11.725, 0.822, 9.908], [12.788, 1.918, 4.483], [6.796, 0.805, 8.427], [12.2, 12.869, 2.995], [2.793, 6.763, 6.102], [12.443, 10.444, 3.52], [13.507, 5.454, 5.974], [6.996, 9.281, 5.864], [10.517, 1.223, 0.397], [6.222, 2.603, 11.378], [13.568, 13.478, 13.642], [7.512, 5.489, 10.127], [13.626, 9.625, 1.468], [7.211, 12.556, 7.129], [8.585, 1.233, 4.29], [0.459, 11.164, 13.511], [9.611, 8.085, 4.024], [6.122, 1.34, 0.965], [0.16, 3.939, 10.928], [10.391, 10.775, 6.135], [1.771, 12.875, 9.999], [10.904, 0.32, 4.713], [6.45, 7.679, 2.483], [10.032, 1.228, 11.813], [13.809, 0.387, 11.303], [2.068, 4.243, 9.171], [2.25, 3.109, 5.215]], "Se": [[7.432, 12.001, 1.006], [11.876, 9.172, 7.027], [8.67, 2.268, 8.752], [8.164, 7.19, 5.714], [9.627, 5.7, 8.843], [3.677, 12.16, 1.803], [11.122, 13.004, 6.749], [4.802, 11.88, 7.44], [12.106, 3.702, 3.084], [10.555, 5.342, 12.814], [5.178, 3.029, 13.466], [12.185, 3.178, 9.601], [8.298, 3.988, 1.833], [4.839, 2.074, 2.953], [2.855, 9.103, 5.715], [9.33, 9.377, 13.058], [0.848, 11.732, 8.058], [7.263, 7.971, 9.485], [5.085, 5.752, 2.899], [1.222, 6.322, 7.859], [1.706, 5.465, 4.362], [5.992, 9.64, 3.687], [12.959, 10.691, 11.565], [12.828, 7.08, 10.158], [11.692, 7.07, 3.818], [8.693, 7.332, 1.959], [3.615, 5.135, 10.799], [7.326, 6.086, 12.57], [8.525, 13.212, 11.42], [0.053, 2.876, 6.428], [4.886, 5.865, 6.606], [1.49, 2.135, 11.82], [2.539, 0.943, 8.619], [3.608, 8.757, 9.171], [7.11, 13.132, 4.656], [10.147, 10.614, 9.627]]}}, "structure_as_vasp_had_left_it": {"cubic_cell_side_angstrom": 13.863, "positions_angstrom": {"As": [[12.232, 7.93, 0.367], [1.566, 13.711, 6.756], [8.78, 3.073, 11.066], [5.079, 6.985, 12.594], [0.74, 1.388, 1.173], [7.668, 3.248, 5.556], [1.903, 7.987, 12.147], [2.066, 6.81, 0.474], [11.385, 12.768, 0.695], [0.444, 0.332, 3.357], [8.413, 10.503, 7.574], [13.653, 6.104, 1.056], [2.566, 10.334, 12.536], [9.97, 10.502, 3.719], [6.282, 10.948, 11.123], [5.582, 8.742, 0.464], [1.917, 8.526, 2.229], [4.619, 12.649, 11.755]], "Ge": [[6.399, 0.284, 10.826], [6.586, 3.978, 3.445], [12.839, 4.564, 13.125], [4.894, 0.557, 4.93], [3.436, 9.941, 0.901], [5.706, 2.145, 6.622], [13.254, 8.593, 5.119], [5.354, 12.997, 0.314], [8.501, 1.638, 1.795], [3.278, 12.42, 5.357], [12.464, 2.654, 0.901], [10.553, 6.615, 10.817], [13.335, 8.393, 12.071], [3.9, 3.741, 7.321], [7.212, 10.333, 13.302], [9.366, 8.813, 10.778], [5.382, 4.064, 9.603], [4.741, 9.398, 7.157], [5.259, 8.749, 10.801], [11.78, 0.747, 9.926], [12.793, 1.922, 4.488], [6.8, 0.8, 8.412], [12.232, 12.871, 3.009], [2.803, 6.761, 6.128], [12.481, 10.439, 3.526], [13.523, 5.496, 5.984], [6.99, 9.211, 5.94], [10.515, 1.177, 0.376], [6.398, 2.619, 11.419], [13.594, 13.472, 13.642], [7.347, 5.694, 10.053], [13.647, 9.61, 1.467], [7.186, 12.587, 7.063], [8.6, 1.25, 4.28], [0.469, 11.153, 13.525], [9.646, 8.092, 4.027], [6.121, 1.358, 0.996], [0.141, 3.901, 10.939], [10.387, 10.783, 6.12], [1.856, 12.828, 9.967], [10.91, 0.313, 4.721], [6.485, 7.733, 2.51], [10.031, 1.091, 11.802], [0.025, 0.316, 11.28], [2.07, 4.256, 9.216], [2.258, 3.09, 5.306]], "Se": [[7.451, 12.055, 0.986], [11.872, 9.179, 7.025], [8.7, 2.231, 8.718], [8.216, 7.171, 5.741], [9.52, 5.634, 8.94], [3.68, 12.146, 1.816], [11.069, 13.017, 6.773], [4.778, 11.897, 7.406], [12.085, 3.68, 3.062], [10.544, 5.336, 12.871], [5.233, 3.032, 13.449], [12.177, 3.128, 9.627], [8.303, 4.012, 1.815], [4.82, 2.146, 2.954], [2.865, 9.099, 5.676], [9.322, 9.401, 13.09], [0.82, 11.796, 7.99], [7.211, 8.096, 9.488], [5.112, 5.82, 2.95], [1.231, 6.343, 7.894], [1.734, 5.437, 4.393], [6.121, 9.716, 3.743], [12.956, 10.692, 11.589], [12.766, 7.062, 10.159], [11.717, 7.056, 3.82], [8.715, 7.336, 1.967], [3.629, 5.101, 10.88], [7.318, 6.096, 12.502], [8.51, 13.128, 11.301], [0.018, 2.902, 6.448], [4.904, 5.889, 6.659], [1.493, 2.122, 11.835], [2.592, 0.96, 8.627], [3.566, 8.774, 9.157], [7.077, 13.186, 4.601], [10.269, 10.565, 9.629]]}}, "notes_on_the_results": {"why_null": "Values of youngs_modulus_gpa, bulk_modulus_gpa and shear_modulus_gpa that aren't known to be sound are left out."}, "run_times": ["melt and quench on a learned NEP in LAMMPS, and an anneal on PET-MAD-S 1.6, 6 runs (100 atoms): 940 to 1,323 s each on 4 vCPUs (AMD EPYC, Intel Xeon).", "r²SCAN+rVV10 relaxation in our DFT code, 6 runs (100 atoms): 59 to 271 s each on 8 vCPUs (AMD EPYC).", "r²SCAN optical spectrum and HSE06 levels in our DFT code, 6 runs (100 atoms): 115 to 226 s each on 16 vCPUs (AMD EPYC, Intel Xeon)."]}